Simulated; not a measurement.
{"formula": "AgCoO2", "space_group": "P6_3/mmc", "property": "point defect", "of": {"defect": "interstitial H"}, "method": {"name": "HSE06 supercell at one k-point, with the atoms held where r²SCAN left them after a search in PBEsol, and corrected for its size", "program": "VASP 6.6.1, with our DFT code for the band gap and the permittivities, and pydefect 0.10.1 for the correction", "known_error": "Hydrogen's levels were 0.09 eV from measured ones on average in eight semiconductors."}, "notes": ["Charges from +1 to −1 were calculated, in a supercell of 144 atoms whose images lie 8.6 Å apart. There, at one mean-value k-point, away from Γ, VASP relaxed 14 defect structures with PBEsol, and then, with r²SCAN, the best at each charge that the defect held. A relaxation stops, often at its first step in the second functional, once it is predicted to gain under 4 meV more in the first or 8 meV in the second, and that gain is counted. One that runs out of steps may have up to 50 meV left. The size correction (after Kumagai and Oba) uses a static permittivity of 11.2 to 13.1 by axis.", "Only its likeliest places were calculated, so a lower one may have been missed. Only the nearest neighbours are listed, so longer bonds may be left out. The host's Co may turn high-spin beside a defect, which wasn't sought, so lower states may have been missed.", "HSE06 may make the gap of a non-magnetic compound of Co far too wide, as it does pyrite's by over 1 eV, so levels may lie nearer one edge or both than is given.", "The remaining notes are on the crystal's structure and ground state.", "r²SCAN puts Cu's and Ag's filled d levels too high, so such a compound's gap is typically 0.8 to 1.5 eV too narrow, and can close."], "caution": "Some of these results are doubtful; see the notes after them.", "structure": {"cell": {"a": 2.859, "c": 24.565}, "sites": [["Ag", "2a", 0, 0, 0], ["Ag", "2c", "1/3", "2/3", 0.25], ["Co", "4f", "1/3", "2/3", 0.625], ["O", "4e", 0, 0, 0.0861], ["O", "4f", "1/3", "2/3", 0.1639]], "relaxed_in": "r²SCAN", "starting_structure": "a calculated one from the Materials Project"}, "values": {"host_band_gap_eV": 2.76, "stable_charges": [1, 0], "transition_levels": [{"charges": "+1/0", "above_valence_band_eV": 1.63, "below_conduction_band_eV": 1.12}]}, "ground_state": {"method": "r²SCAN", "program": "our DFT code", "energy_above_hull_meV_per_atom": 0, "magnetic_order": "none"}, "notes_on_the_results": {"notes": ["VASP then ran HSE06 on four of the defect's structures and on the perfect cell, with the atoms held. Those are the states that were stable in r²SCAN or might become so, and the hybrid hasn't tested any other charge. The valence-band top is the perfect cell's highest level, moved by r²SCAN's step from its k-point to the true top, and the gap of 2.8 eV is HSE06's by our DFT code.", "As the Fermi level rises through the gap, the defect's charge goes from +1 to 0. (+1/0) lies 1.63 eV above the valence-band top and 1.12 eV below the conduction-band bottom. No negative state was found to be stable in the gap (though the crossing (0/−1) lies only 0.07 eV inside the conduction band).", "Counting from the valence-band top, the study from r²SCAN's energies, in the same gap, has (+1/0) at 2.08 eV.", "At a charge of +1, it has 1 O at 0.99 Å. At a charge of 0, with one unpaired electron and 88% of the atoms' spin on one Co, it has 1 O at 0.99 Å.", "At a charge of 0, HSE06 leaves a force of 1.0 eV/Å, net of any in the perfect cell, on an atom, so that state might gain up to some tenths of an eV by relaxing."]}, "run_times": {"this_property": ["Our DFT code, r²SCAN single point (16 atoms, 64 k-points): 5 s on 4 vCPUs (AMD EPYC).", "Our DFT code, HSE06 single point with band energies (16 atoms, 200 k-points, bands at 4 k-points): 2.2 min on 16 vCPUs (Intel Xeon).", "Our DFT code, r²SCAN single point with band energies (16 atoms, 200 k-points, bands at 4 k-points): 9 s on 4 vCPUs (AMD EPYC).", "Our DFT code, r²SCAN DFPT Γ-point phonons, permittivity and Born charges with their ground state (16 atoms, 242 k-points, further k-points of its own for the field's response): 3.3 min on 16 vCPUs (Intel Xeon).", "pydefect, finite-size charge corrections, 21 runs: 2 to 4 s each on 4 vCPUs, summing to 54 s.", "Its runs, timed or not, include those on the perfect crystal, and the semilocal search for the defect's structures."]}}